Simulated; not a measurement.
{"formula": "LiGaO2", "space_group": "Pna2_1", "property": "an insulator's quasiparticle gap, with spin–orbit coupling", "method": {"name": "G₀W₀ with spin–orbit coupling, starting from the crystal as relaxed in r²SCAN", "program": "dft", "run_in": "G₀W₀ with spin–orbit coupling", "as_run": ["G₀W₀ from r²SCAN, by the DFT code, on the structure that r²SCAN relaxed in the DFT code, with the screening's full dependence on frequency and without phonons. Each band edge is then moved as spin–orbit coupling moves it in r²SCAN."], "by_quantity": ["band gap, least direct gap: G₀W₀ from r²SCAN, plus r²SCAN's shift by spin–orbit coupling"], "in_general": "One step of many-body perturbation theory corrects the band edges, usually r²SCAN's. With elements beyond Ni, each then moves as spin–orbit coupling moves it in r²SCAN. Excitons and phonons are left out. On 23 heavy-atom crystals it missed measured gaps by 0.2 eV on average and 0.9 at worst, mostly too wide. Beyond those, CsF's was 0.8 too narrow. Copper's filled d levels make gaps about 1 eV too narrow, probably partly because our basis is incomplete. The DFT code calculates the quasiparticle levels, and r²SCAN's with and without the coupling. Our own scripts extrapolate the first in plane waves and k-points, interpolate them onto the crystal's denser bands, and add the coupling's effect.", "caveats": ["No parameter was fitted to measurement, but r²SCAN is G₀W₀'s usual start here because it came nearest to measured gaps in tests, which may have included this crystal."]}, "notes": ["G₀W₀ from r²SCAN, by the DFT code, on the structure that r²SCAN relaxed in the DFT code, with the screening's full dependence on frequency and without phonons. Each band edge is then moved as spin–orbit coupling moves it in r²SCAN."], "structure": {"cell": {"a": 5.394, "b": 6.35, "c": 5.007}, "sites": [["Li", "4a", 0.0821, 0.1243, 0], ["Ga", "4a", 0.0828, 0.6261, -0.0042], ["O", "4a", 0.07, 0.6133, 0.6258], ["O", "4a", 0.0911, 0.1374, 0.6053]], "relaxed_in": "r²SCAN", "starting_structure": "a measured one from the Crystallography Open Database"}, "values": {"band_gap_by_G₀W₀_plus_r²SCAN's_shift_by_spin–orbit_coupling_in_eV": 6.2, "least_direct_gap_by_G₀W₀_plus_r²SCAN's_shift_by_spin–orbit_coupling_in_eV": 6.2, "excess_of_the_least_direct_gap_over_the_band_gap_by_G₀W₀_plus_r²SCAN's_shift_by_spin–orbit_coupling_in_eV": 0}, "notes_on_the_results": {"notes": ["Band gap in G₀W₀, with spin–orbit coupling: 6.20 eV, direct, at Γ. Without the coupling the band gap is 6.20 eV. The steps and the error that follow are of that gap.", "In r²SCAN, G₀W₀'s two edge states lie 3.97 eV apart. With bare exact exchange in place of r²SCAN's exchange and correlation they would lie 13.3 eV apart, so screening takes back 7.1 eV. The quasiparticles' weights Z are 0.79 at the top and 0.85 at the bottom.", "Convergence: 32 k-points, with the screening and the empty bands cut off at 100 eV, give an unconverged 5.76 eV. Extrapolating the mesh, from 16 and 32 points, changes that by −0.01 eV. Extrapolating the basis, by runs with harder PAW files and cutoffs of up to 260 eV on a coarser mesh, and by a remainder that is fitted to higher cutoffs in small cells, changes it by +0.45 eV. The numerical error is about ±0.08 eV, mostly from the basis."], "on_the_method": {"caveats": ["The numerical error is about ±0.08 eV, mostly from the basis."], "uncertainty_of_the_calculation": {"band gap": "0.08 eV"}}}, "run_times": {"this_calculation": ["G₀W₀@r²SCAN quasiparticle energies with their ground state, 5 runs (16 atoms): from 28 s (4 k-points, 445 bands, 100 eV screening cutoff) to 16 min (32 k-points, 445 bands, 100 eV screening cutoff) on 4 vCPUs (AMD EPYC), summing to 32 min.", "G₀W₀@r²SCAN quasiparticle energies with their ground state (16 atoms, 4 k-points, 1,705 bands, 260 eV screening cutoff): 3.9 min on 16 vCPUs (AMD EPYC).", "r²SCAN single point with band energies, 2 runs (16 atoms, 54 k-points): 6 s (bands at 7 k-points) and 9 s (bands at 1 k-point) on 4 vCPUs.", "r²SCAN+SOC single point with band energies (16 atoms, 54 k-points, with a search for the band edges over many further k-points): 62 s on 16 vCPUs (AMD EPYC).", "Together these used 3.4 vCPU-hours."]}}